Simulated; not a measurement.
{"formula": "Sr2Bi2O5", "space_group": "Pnma", "property": "relaxed structure and ground state", "method": {"name": "PBE+D3", "program": "dft", "in_general": "The crystal is relaxed with density functional theory in a plane-wave PAW code, using PBE+D3, with spin. That is PBE, a GGA functional, with the D3(BJ) correction for dispersion forces. DFT starts from a learned potential's guess (PET-MAD or PET-OMat) where that lies near the starting structure, and from the starting structure too where the guess goes far. A few collinear magnetic orders are tried wherever a moment survives, and the relaxation keeps the starting symmetry unless such an order lowers it. All this is at 0 K, for perfectly ordered crystals, without zero-point energy, spin–orbit coupling or a Hubbard U.", "caveats": ["Spin–orbit coupling, which is left out, may narrow this gap. In our tests on 266 insulators with bismuth, pooled over methods from PBE and r²SCAN to hybrids and G₀W₀, it took 0.45 eV off the gap in the median, and up to 1.7.", "It has also been described in Cmcm. This is the ordered structure in its subgroup Pnma."]}, "values": {"volume_Å3_per_atom": 18.85, "density_g_per_cm3": 6.59, "formation_energy_eV_per_atom": -2.035, "band_gap_eV": 2.27, "least_direct_gap_eV": 2.31, "magnetic_order": "none"}, "structure": {"cell": {"a": 14.325, "b": 6.195, "c": 7.647}, "sites": [["Sr", "4c", 0.0529, 0.25, 0.1232], ["Sr", "4c", 0.0656, 0.25, 0.6265], ["Bi", "4c", 0.3073, 0.25, 0.3665], ["Bi", "4c", 0.3142, 0.25, 0.8851], ["O", "4c", 0.254, 0.25, 0.6276], ["O", "8d", 0.0872, 0.5082, 0.3675], ["O", "8d", 0.0932, 0.5093, 0.8818]], "relaxed_in": "PBE+D3", "starting_structure": "a calculated one from the Materials Project", "before_relaxation": {"space_group": "Pnma", "cell": {"a": 14.326, "b": 6.208, "c": 7.675}, "sites": [["Sr", "4c", 0.0527, 0.25, 0.123], ["Sr", "4c", 0.0654, 0.25, 0.6266], ["Bi", "4c", 0.3068, 0.25, 0.3675], ["Bi", "4c", 0.314, 0.25, 0.884], ["O", "4c", 0.2551, 0.25, 0.6278], ["O", "8d", 0.0874, 0.5091, 0.3671], ["O", "8d", 0.0938, 0.5101, 0.882]]}}, "notes_on_the_results": {"notes": ["Relaxed Sr₂Bi₂O₅: space group Pnma, 36 atoms in the primitive cell, 18.85 Å³ per atom, 6.59 g/cm³", "Neighbours: Sr1 has 6 O (4 at 2.51 and 2 at 2.57 Å) [distorted SrO₆ trigonal prism]. Sr2 has 7 O (4 at 2.56, 2 at 2.65 and 1 at 2.70 Å). Bi1 and Bi2 have 3 O at 2.06 to 2.15 Å [BiO₃ trigonal pyramid]. O1 has 2 Bi at 2.14 and 2.15 Å (135° apart) and 1 Sr at 2.70 Å. O2 and O3 have 1 Bi at 2.06 to 2.07 Å and 3 Sr at 2.51 to 2.65 Å. The shortest Sr–Bi distance is 3.52 Å, Bi–Bi 3.56 Å and Sr–Sr 3.80 Å.", "Formation energy: −2.035 eV per atom, from fcc Sr (space group Fm-3m), rhombohedral Bi (space group R-3m) and O₂ molecules.", "Magnetism: no moments survive from a start with parallel spins.", "Band gap (PBE+D3): 2.27 eV, indirect, from Γ to a point near k = (0, 0.27, 0). At their nearest, the two edges' k-points lie 0.28 Å⁻¹ apart. The least direct gap is 2.31 eV, at a point near k = (0, 0.2, 0). Spin–orbit coupling, which is left out, may narrow this gap. In our tests on 266 insulators with bismuth, pooled over methods from PBE and r²SCAN to hybrids and G₀W₀, it took 0.45 eV off the gap in the median, and up to 1.7. Here k is in the reciprocal axes of the conventional cell."]}, "run_times": {"this_calculation": ["The learned potential PET-MAD, first guess at the structure, which DFT may not use (36 atoms): 17 s on 4 vCPUs (Intel Xeon).", "PBE+D3 single point, 2 runs (36 atoms): 31 s (60 k-points) and 48 s (18 k-points, spin-polarised) on 4 vCPUs (AMD EPYC).", "PBE+D3 relaxation (36 atoms, 18 k-points, 6 steps): 10 s on 16 vCPUs (AMD EPYC).", "PBE+D3 single point with band energies, 2 runs (36 atoms, 18 k-points): 13 s (bands at 18 k-points) and 14 s (bands at 36 k-points) on 16 vCPUs (AMD EPYC).", "PBE+D3 single point with band energies (36 atoms, 18 k-points, bands at 7 k-points): 20 s on 4 vCPUs (AMD EPYC).", "s-dftd3, D3 dispersion energies at several volumes (36 atoms): 1 s on 4 vCPUs (AMD EPYC).", "Together these used 18 vCPU-minutes."]}}